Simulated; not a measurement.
{"material": "amorphous Hf₀.₅Si₀.₅O₁.₂₂N₀.₅₂ on GaN", "family": "amorphous insulators on GaN and silicon carbide", "design": {"channel": "GaN", "host": "Hf", "guest": "Si", "share": 0.5, "nitrogen": 0.3}, "what": "one periodic stack of amorphous Hf₀.₅Si₀.₅O₁.₂₂N₀.₅₂ and GaN(0001), with two interfaces", "formula": "Ga120Hf21H18N144O57Si21", "method": "Quenched from the melt with the learned potential PET-MAD, and partly relaxed in r²SCAN with the channel's inner planes held. The barriers use this stack's line-up, HSE06 edges for the channel, and dielectric-dependent PBE0 edges for the vibrating glass. The channel is two mirrored halves, whose backs are capped with hydrogen and face each other across a gap.", "check_against_measurements": {"summary": "Barriers for holes were compared with 18 photoemission values from three groups, mostly of simple oxides on GaN. A change of insulator within one group's values was 0.63 eV off, against 1.03 eV for predicting no change, but among the metal oxides alone it was hardly better than predicting no change. Barriers for electrons failed the same check (1.6 eV off, no better than no change), and oxynitrides, the interface's own dipole and the other properties are unchecked.", "properties": {"barrier for holes": {"bar": "missed, with an error in a change of 0.63 eV, where 0.5 was allowed and predicting no change gives 1.03", "least_change_taken_as_resolved": "0.65 eV"}}, "failed": {"barrier for electrons": "an error in a change of 1.63 eV, against a bar of 0.50 and 1.60 for predicting no change"}}, "known_limit": "Against 12 measured cases on GaN and SiC, ten of this method's conduction edges were within about 0.8 eV, as often high as low. MgO's was about 3 eV too low, and that of an oxide of Al and Ti 1.5 eV too high. So a change in the barrier for electrons between insulators was no better than predicting none.", "caveats": ["By our own rule, a cell is partly crystallised if its cations' strongest Bragg peak is over half a perfect crystal's. Glassy ones have 0.15 to 0.4 of it, and some lie between.", "The hybrid's gaps of these glasses can miss those of real films by about 2 eV either way. Silica's is 9.9 eV against a measured 8.9 (Afanas'ev and Stesmans, 2000), and MgO's barriers on GaN are 2.3 eV for holes and 0.1 for electrons, against a measured 1.2 and 2.8 (Supardan and colleagues, 2019)."], "against_photoemission": "This very pair wasn't compared. In the check's HfO₂ on GaN, the barrier for holes is 0.31 eV above the median of 2 series of measurements (whose values span 1.3 eV). In the check's SiO₂ on GaN, the barrier for holes is within 0.1 eV of the median of 2 series of measurements (whose values span 1.2 eV). Nitrogen moves the valence edge, and this design may miss by another amount.", "quench_ps": 13.8, "partly_crystallised": false, "strongest_bragg_peak_of_the_cations": 0.2, "barriers_ev": {"electrons": 1.931, "holes": 0.4}, "r2scan_gap_at_one_k_point_ev": 2.055, "largest_force_left_ev_angstrom": 0.854, "structure_from_learned_potential": {"lattice_angstrom": [[9.567, 5.524, 0.0], [-9.567, 5.524, 0.0], [0.0, 0.0, 46.015]], "sites_fractional": [["Ga", 0.0001, 0.4988, 0.6102], ["Ga", 0.1606, 0.8328, 0.6084], ["Ga", 0.9919, 0.996, 0.6105], ["Ga", 0.1681, 0.333, 0.6116], ["Ga", 0.3346, 0.6673, 0.6109], ["Ga", 0.3305, 0.1688, 0.6045], ["Ga", 0.5009, 0.5031, 0.6117], ["Ga", 0.6626, 0.8446, 0.6079], ["Ga", 0.4934, 0.9974, 0.6075], ["Ga", 0.6658, 0.3319, 0.61], ["Ga", 0.8334, 0.6682, 0.6089], ["Ga", 0.8371, 0.1688, 0.6102], ["N", 0.1673, 0.6673, 0.597], ["N", 0.3291, 0.9999, 0.5935], ["N", 0.159, 0.1638, 0.5958], ["N", 0.3351, 0.5008, 0.5969], ["N", 0.4916, 0.8317, 0.594], ["N", 0.5024, 0.3391, 0.5961], ["N", 0.6655, 0.6722, 0.598], ["N", 0.8328, 0.0029, 0.5942], ["N", 0.6652, 0.1658, 0.597], ["N", 0.8316, 0.4999, 0.5965], ["N", 0.9945, 0.8315, 0.5944], ["N", 0.0045, 0.336, 0.596], ["Ga", 0.1673, 0.6667, 0.5539], ["Ga", 0.3326, 0.9991, 0.552], ["Ga", 0.1639, 0.1662, 0.5532], ["Ga", 0.3335, 0.5001, 0.5541], ["Ga", 0.4984, 0.8325, 0.5524], ["Ga", 0.5015, 0.3354, 0.5531], ["Ga", 0.6664, 0.6675, 0.5539], ["Ga", 0.834, 0.0008, 0.5528], ["Ga", 0.6671, 0.1666, 0.5536], ["Ga", 0.8338, 0.5002, 0.5535], ["Ga", 0.9995, 0.8337, 0.5527], ["Ga", 0.0011, 0.3336, 0.5537], ["N", 0.0, 0.5, 0.5394], ["N", 0.1667, 0.8333, 0.5394], ["N", 0.0, 0.0, 0.5394], ["N", 0.1667, 0.3333, 0.5394], ["N", 0.3333, 0.6667, 0.5394], ["N", 0.3333, 0.1667, 0.5394], ["N", 0.5, 0.5, 0.5394], ["N", 0.6667, 0.8333, 0.5394], ["N", 0.5, 0.0, 0.5394], ["N", 0.6667, 0.3333, 0.5394], ["N", 0.8333, 0.6667, 0.5394], ["N", 0.8333, 0.1667, 0.5394], ["Ga", 0.0, 0.5, 0.4969], ["Ga", 0.1667, 0.8333, 0.4969], ["Ga", 0.0, 0.0, 0.4969], ["Ga", 0.1667, 0.3333, 0.4969], ["Ga", 0.3333, 0.6667, 0.4969], ["Ga", 0.3333, 0.1667, 0.4969], ["Ga", 0.5, 0.5, 0.4969], ["Ga", 0.6667, 0.8333, 0.4969], ["Ga", 0.5, 0.0, 0.4969], ["Ga", 0.6667, 0.3333, 0.4969], ["Ga", 0.8333, 0.6667, 0.4969], ["Ga", 0.8333, 0.1667, 0.4969], ["N", 0.1667, 0.6667, 0.483], ["N", 0.3333, 1.0, 0.483], ["N", 0.1667, 0.1667, 0.483], ["N", 0.3333, 0.5, 0.483], ["N", 0.5, 0.8333, 0.483], ["N", 0.5, 0.3333, 0.483], ["N", 0.6667, 0.6667, 0.483], ["N", 0.8333, 1.0, 0.483], ["N", 0.6667, 0.1667, 0.483], ["N", 0.8333, 0.5, 0.483], ["N", 0.0, 0.8333, 0.483], ["N", 1.0, 0.3333, 0.483], ["Ga", 0.1667, 0.6667, 0.4404], ["Ga", 0.3333, 1.0, 0.4404], ["Ga", 0.1667, 0.1667, 0.4404], ["Ga", 0.3333, 0.5, 0.4404], ["Ga", 0.5, 0.8333, 0.4404], ["Ga", 0.5, 0.3333, 0.4404], ["Ga", 0.6667, 0.6667, 0.4404], ["Ga", 0.8333, 1.0, 0.4404], ["Ga", 0.6667, 0.1667, 0.4404], ["Ga", 0.8333, 0.5, 0.4404], ["Ga", 0.0, 0.8333, 0.4404], ["Ga", 1.0, 0.3333, 0.4404], ["N", 0.0, 0.5, 0.4265], ["N", 0.1667, 0.8333, 0.4265], ["N", 0.0, 0.0, 0.4265], ["N", 0.1667, 0.3333, 0.4265], ["N", 0.3333, 0.6667, 0.4265], ["N", 0.3333, 0.1667, 0.4265], ["N", 0.5, 0.5, 0.4265], ["N", 0.6667, 0.8333, 0.4265], ["N", 0.5, 0.0, 0.4265], ["N", 0.6667, 0.3333, 0.4265], ["N", 0.8333, 0.6667, 0.4265], ["N", 0.8333, 0.1667, 0.4265], ["Ga", 0.0, 0.5, 0.384], ["Ga", 0.1667, 0.8333, 0.384], ["Ga", 0.0, 0.0, 0.384], ["Ga", 0.1667, 0.3333, 0.384], ["Ga", 0.3333, 0.6667, 0.384], ["Ga", 0.3333, 0.1667, 0.384], ["Ga", 0.5, 0.5, 0.384], ["Ga", 0.6667, 0.8333, 0.384], ["Ga", 0.5, 0.0, 0.384], ["Ga", 0.6667, 0.3333, 0.384], ["Ga", 0.8333, 0.6667, 0.384], ["Ga", 0.8333, 0.1667, 0.384], ["N", 0.1667, 0.6667, 0.3701], ["N", 0.3333, 1.0, 0.3701], ["N", 0.1667, 0.1667, 0.3701], ["N", 0.3333, 0.5, 0.3701], ["N", 0.5, 0.8333, 0.3701], ["N", 0.5, 0.3333, 0.3701], ["N", 0.6667, 0.6667, 0.3701], ["N", 0.8333, 1.0, 0.3701], ["N", 0.6667, 0.1667, 0.3701], ["N", 0.8333, 0.5, 0.3701], ["N", 0.0, 0.8333, 0.3701], ["N", 1.0, 0.3333, 0.3701], ["H", 0.3333, 1.0, 0.3479], ["H", 0.1667, 0.1667, 0.3479], ["H", 0.3333, 0.5, 0.3479], ["H", 0.5, 0.8333, 0.3479], ["H", 0.6667, 0.6667, 0.3479], ["H", 0.6667, 0.1667, 0.3479], ["H", 0.8333, 0.5, 0.3479], ["H", 0.0, 0.8333, 0.3479], ["H", 1.0, 0.3333, 0.3479], ["Ga", 0.9949, 0.4965, 0.9947], ["Ga", 0.162, 0.8269, 0.0001], ["Ga", 0.9979, 0.0035, 0.002], ["Ga", 0.1697, 0.3376, 0.0013], ["Ga", 0.3335, 0.6673, 0.0023], ["Ga", 0.3288, 0.1674, 0.998], ["Ga", 0.504, 0.5007, 0.9972], ["Ga", 0.6633, 0.8327, 0.0041], ["Ga", 0.4964, 0.994, 0.0023], ["Ga", 0.6639, 0.3265, 0.0018], ["Ga", 0.8335, 0.6719, 0.9983], ["Ga", 0.8339, 0.1657, 0.001], ["N", 0.1604, 0.6591, 0.0135], ["N", 0.3286, 0.9993, 0.0124], ["N", 0.1673, 0.1687, 0.0141], ["N", 0.3398, 0.5008, 0.0143], ["N", 0.4979, 0.8318, 0.0167], ["N", 0.4976, 0.3313, 0.0129], ["N", 0.6662, 0.6639, 0.0137], ["N", 0.8317, 0.0008, 0.0163], ["N", 0.6666, 0.1638, 0.0155], ["N", 0.8305, 0.5011, 0.0116], ["N", 0.9984, 0.8351, 0.0138], ["N", 0.9993, 0.3346, 0.0133], ["Ga", 0.1649, 0.6645, 0.0558], ["Ga", 0.3322, 0.0002, 0.0558], ["Ga", 0.1674, 0.1673, 0.0565], ["Ga", 0.3351, 0.5002, 0.0564], ["Ga", 0.4996, 0.8331, 0.058], ["Ga", 0.4992, 0.3334, 0.0558], ["Ga", 0.6666, 0.665, 0.0563], ["Ga", 0.8335, 0.0008, 0.0576], ["Ga", 0.6672, 0.1663, 0.0572], ["Ga", 0.8343, 0.5009, 0.0552], ["Ga", 0.9994, 0.8332, 0.0563], ["Ga", 0.9999, 0.3343, 0.0558], ["N", 0.0, 0.5, 0.0704], ["N", 0.1667, 0.8333, 0.0704], ["N", 0.0, 0.0, 0.0704], ["N", 0.1667, 0.3333, 0.0704], ["N", 0.3333, 0.6667, 0.0704], ["N", 0.3333, 0.1667, 0.0704], ["N", 0.5, 0.5, 0.0704], ["N", 0.6667, 0.8333, 0.0704], ["N", 0.5, 0.0, 0.0704], ["N", 0.6667, 0.3333, 0.0704], ["N", 0.8333, 0.6667, 0.0704], ["N", 0.8333, 0.1667, 0.0704], ["Ga", 0.0, 0.5, 0.1129], ["Ga", 0.1667, 0.8333, 0.1129], ["Ga", 0.0, 0.0, 0.1129], ["Ga", 0.1667, 0.3333, 0.1129], ["Ga", 0.3333, 0.6667, 0.1129], ["Ga", 0.3333, 0.1667, 0.1129], ["Ga", 0.5, 0.5, 0.1129], ["Ga", 0.6667, 0.8333, 0.1129], ["Ga", 0.5, 0.0, 0.1129], ["Ga", 0.6667, 0.3333, 0.1129], ["Ga", 0.8333, 0.6667, 0.1129], ["Ga", 0.8333, 0.1667, 0.1129], ["N", 0.1667, 0.6667, 0.1268], ["N", 0.3333, 1.0, 0.1268], ["N", 0.1667, 0.1667, 0.1268], ["N", 0.3333, 0.5, 0.1268], ["N", 0.5, 0.8333, 0.1268], ["N", 0.5, 0.3333, 0.1268], ["N", 0.6667, 0.6667, 0.1268], ["N", 0.8333, 1.0, 0.1268], ["N", 0.6667, 0.1667, 0.1268], ["N", 0.8333, 0.5, 0.1268], ["N", 0.0, 0.8333, 0.1268], ["N", 1.0, 0.3333, 0.1268], ["Ga", 0.1667, 0.6667, 0.1693], ["Ga", 0.3333, 1.0, 0.1693], ["Ga", 0.1667, 0.1667, 0.1693], ["Ga", 0.3333, 0.5, 0.1693], ["Ga", 0.5, 0.8333, 0.1693], ["Ga", 0.5, 0.3333, 0.1693], ["Ga", 0.6667, 0.6667, 0.1693], ["Ga", 0.8333, 1.0, 0.1693], ["Ga", 0.6667, 0.1667, 0.1693], ["Ga", 0.8333, 0.5, 0.1693], ["Ga", 0.0, 0.8333, 0.1693], ["Ga", 1.0, 0.3333, 0.1693], ["N", 0.0, 0.5, 0.1832], ["N", 0.1667, 0.8333, 0.1832], ["N", 0.0, 0.0, 0.1832], ["N", 0.1667, 0.3333, 0.1832], ["N", 0.3333, 0.6667, 0.1832], ["N", 0.3333, 0.1667, 0.1832], ["N", 0.5, 0.5, 0.1832], ["N", 0.6667, 0.8333, 0.1832], ["N", 0.5, 0.0, 0.1832], ["N", 0.6667, 0.3333, 0.1832], ["N", 0.8333, 0.6667, 0.1832], ["N", 0.8333, 0.1667, 0.1832], ["Ga", 0.0, 0.5, 0.2258], ["Ga", 0.1667, 0.8333, 0.2258], ["Ga", 0.0, 0.0, 0.2258], ["Ga", 0.1667, 0.3333, 0.2258], ["Ga", 0.3333, 0.6667, 0.2258], ["Ga", 0.3333, 0.1667, 0.2258], ["Ga", 0.5, 0.5, 0.2258], ["Ga", 0.6667, 0.8333, 0.2258], ["Ga", 0.5, 0.0, 0.2258], ["Ga", 0.6667, 0.3333, 0.2258], ["Ga", 0.8333, 0.6667, 0.2258], ["Ga", 0.8333, 0.1667, 0.2258], ["N", 0.1667, 0.6667, 0.2397], ["N", 0.3333, 1.0, 0.2397], ["N", 0.1667, 0.1667, 0.2397], ["N", 0.3333, 0.5, 0.2397], ["N", 0.5, 0.8333, 0.2397], ["N", 0.5, 0.3333, 0.2397], ["N", 0.6667, 0.6667, 0.2397], ["N", 0.8333, 1.0, 0.2397], ["N", 0.6667, 0.1667, 0.2397], ["N", 0.8333, 0.5, 0.2397], ["N", 0.0, 0.8333, 0.2397], ["N", 1.0, 0.3333, 0.2397], ["H", 0.3333, 1.0, 0.2618], ["H", 0.1667, 0.1667, 0.2618], ["H", 0.3333, 0.5, 0.2618], ["H", 0.5, 0.8333, 0.2618], ["H", 0.6667, 0.6667, 0.2618], ["H", 0.6667, 0.1667, 0.2618], ["H", 0.8333, 0.5, 0.2618], ["H", 0.0, 0.8333, 0.2618], ["H", 1.0, 0.3333, 0.2618], ["O", 0.853, 0.5334, 0.8593], ["O", 0.8558, 0.6733, 0.6524], ["Si", 0.7222, 0.2681, 0.8973], ["O", 0.5108, 0.6539, 0.9081], ["N", 0.1428, 0.8641, 0.6486], ["Si", 0.5552, 0.5843, 0.7893], ["Hf", 0.2401, 0.2577, 0.782], ["O", 0.3946, 0.0412, 0.8398], ["N", 0.4027, 0.7534, 0.71], ["O", 0.9242, 0.0212, 0.8457], ["Si", 0.0086, 0.761, 0.939], ["N", 0.6656, 0.5945, 0.7199], ["O", 0.3239, 0.6529, 0.8165], ["N", 0.0966, 0.4716, 0.8509], ["Si", 0.6627, 0.262, 0.6828], ["Si", 0.8932, 0.6667, 0.8793], ["Hf", 0.494, 0.8136, 0.8017], ["Hf", 0.2962, 0.2649, 0.6785], ["O", 0.9828, 0.0367, 0.9631], ["O", 0.301, 0.0591, 0.6919], ["O", 0.4128, 0.9675, 0.6471], ["O", 0.7012, 0.8487, 0.965], ["O", 0.5408, 0.2856, 0.8037], ["O", 0.322, 0.1953, 0.9571], ["O", 0.2188, 0.1108, 0.8733], ["N", 0.1965, 0.8319, 0.7355], ["Hf", 0.51, 0.9034, 0.6765], ["N", 0.9069, 0.6002, 0.7412], ["Si", 0.2014, 0.4925, 0.8781], ["N", 0.0029, 0.8333, 0.7007], ["O", 0.0732, 0.4689, 0.7968], ["N", 0.0993, 0.621, 0.7013], ["Si", 0.9959, 0.4663, 0.6831], ["O", 0.2141, 0.5984, 0.7515], ["Hf", 0.6761, 0.8181, 0.7317], ["N", 0.945, 0.9508, 0.6506], ["O", 0.4013, 0.1431, 0.9111], ["O", 0.6192, 0.2541, 0.9624], ["O", 0.6463, 0.9314, 0.642], ["Si", 0.293, 0.0026, 0.6587], ["O", 0.83, 0.0283, 0.7169], ["Hf", 0.0721, 0.9779, 0.8419], ["O", 0.8804, 0.177, 0.6485], ["Si", 0.8995, 0.4777, 0.9234], ["Hf", 0.9982, 0.2197, 0.7245], ["Hf", 0.5141, 0.3289, 0.9358], ["N", 0.6846, 0.55, 0.7785], ["O", 0.9896, 0.8807, 0.8035], ["N", 0.9661, 0.6427, 0.9114], ["O", 0.2267, 0.3687, 0.8139], ["Si", 0.935, 0.9398, 0.7781], ["N", 0.1873, 0.5004, 0.9127], ["O", 0.0698, 0.0663, 0.7595], ["Si", 0.9887, 0.8349, 0.6639], ["Si", 0.0875, 0.4504, 0.7627], ["O", 0.8153, 0.4167, 0.8053], ["O", 0.8019, 0.9287, 0.918], ["O", 0.0005, 0.4933, 0.6492], ["O", 0.7163, 0.3964, 0.9172], ["Hf", 0.1864, 0.101, 0.9195], ["O", 0.3826, 0.6819, 0.6505], ["N", 0.6713, 0.3394, 0.7512], ["O", 0.0853, 0.1981, 0.9132], ["O", 0.2314, 0.3429, 0.6496], ["Hf", 0.6945, 0.5275, 0.6781], ["Si", 0.8317, 0.4183, 0.7348], ["Hf", 0.6985, 0.7227, 0.9272], ["Si", 0.6859, 0.3959, 0.787], ["O", 0.0387, 0.3497, 0.6924], ["N", 0.7449, 0.671, 0.8882], ["N", 0.6362, 0.796, 0.6876], ["N", 0.8184, 0.4087, 0.6964], ["O", 0.0106, 0.8069, 0.8631], ["N", 0.5226, 0.503, 0.9543], ["Si", 0.8136, 0.0386, 0.8253], ["Si", 0.0367, 0.7169, 0.7182], ["O", 0.1265, 0.7841, 0.9618], ["O", 0.6516, 0.9149, 0.8287], ["N", 0.9354, 0.3559, 0.7453], ["N", 0.9543, 0.451, 0.9551], ["O", 0.4897, 0.3839, 0.8873], ["O", 0.8537, 0.7071, 0.9564], ["Hf", 0.4463, 0.6157, 0.6837], ["O", 0.8313, 0.1887, 0.8315], ["N", 0.8978, 0.3498, 0.899], ["O", 0.6499, 0.252, 0.8662], ["O", 0.5494, 0.3175, 0.696], ["Hf", 0.8808, 0.3831, 0.8427], ["N", 0.5627, 0.7256, 0.7718], ["Si", 0.246, 0.7075, 0.7247], ["O", 0.6703, 0.3405, 0.6508], ["Hf", 0.8145, 0.0056, 0.6702], ["O", 0.368, 0.6874, 0.9637], ["O", 0.3432, 0.1837, 0.7514], ["O", 0.4534, 0.9512, 0.7842], ["Hf", 0.1705, 0.0018, 0.7267], ["O", 0.2343, 0.1108, 0.8094], ["O", 0.8572, 0.0227, 0.791], ["Hf", 0.4298, 0.1871, 0.8698], ["Si", 0.195, 0.4953, 0.8205], ["O", 0.6363, 0.1237, 0.9151], ["O", 0.554, 0.5885, 0.8246], ["O", 0.1429, 0.3354, 0.7564], ["Hf", 0.4027, 0.0859, 0.7995], ["O", 0.1887, 0.3774, 0.9618], ["N", 0.8094, 0.139, 0.9581], ["O", 0.5176, 0.985, 0.9633], ["O", 0.1331, 0.1583, 0.7047], ["Hf", 0.5154, 0.384, 0.7376], ["Si", 0.8285, 0.9947, 0.9501], ["Hf", 0.3555, 0.5467, 0.9395], ["O", 0.3434, 0.5149, 0.865], ["Hf", 0.0268, 0.3229, 0.9325], ["O", 0.3355, 0.1572, 0.6448], ["Hf", 0.5466, 0.5701, 0.8691], ["Si", 0.6456, 0.1214, 0.9503], ["N", 0.6273, 0.1007, 0.6886], ["Si", 0.7862, 0.6467, 0.7494], ["O", 0.5364, 0.5163, 0.6542], ["O", 0.4252, 0.4383, 0.773], ["O", 0.3853, 0.426, 0.7065], ["O", 0.0561, 0.9055, 0.9221], ["N", 0.8421, 0.8183, 0.7526]]}, "structure_after_r2scan": {"lattice_angstrom": [[9.567, 5.524, 0.0], [-9.567, 5.524, 0.0], [0.0, 0.0, 46.015]], "sites_fractional": [["Ga", 0.0023, 0.5002, 0.6101], ["Ga", 0.1619, 0.8335, 0.6087], ["Ga", 0.9932, 0.9972, 0.6106], ["Ga", 0.1697, 0.3327, 0.6113], ["Ga", 0.3402, 0.6672, 0.613], ["Ga", 0.3319, 0.1693, 0.6042], ["Ga", 0.5021, 0.5037, 0.6123], ["Ga", 0.6652, 0.8455, 0.6088], ["Ga", 0.4931, 0.9971, 0.6072], ["Ga", 0.6662, 0.3309, 0.6097], ["Ga", 0.8356, 0.6699, 0.6091], ["Ga", 0.8377, 0.17, 0.6099], ["N", 0.172, 0.6687, 0.5976], ["N", 0.3299, 0.0001, 0.5933], ["N", 0.1606, 0.1639, 0.5954], ["N", 0.337, 0.5017, 0.5971], ["N", 0.4938, 0.8319, 0.5947], ["N", 0.5038, 0.34, 0.596], ["N", 0.6671, 0.6729, 0.5981], ["N", 0.8339, 0.0037, 0.5943], ["N", 0.665, 0.1648, 0.5966], ["N", 0.8328, 0.5005, 0.5966], ["N", 0.9961, 0.8325, 0.5944], ["N", 0.0061, 0.3371, 0.5959], ["Ga", 0.1685, 0.667, 0.5544], ["Ga", 0.3325, 0.9991, 0.552], ["Ga", 0.1639, 0.1661, 0.5532], ["Ga", 0.3338, 0.5005, 0.5543], ["Ga", 0.4984, 0.8322, 0.5529], ["Ga", 0.5017, 0.3358, 0.5532], ["Ga", 0.6665, 0.6676, 0.5542], ["Ga", 0.834, 0.0007, 0.553], ["Ga", 0.667, 0.1663, 0.5535], ["Ga", 0.8339, 0.5004, 0.5537], ["Ga", 0.9996, 0.8339, 0.5528], ["Ga", 0.0015, 0.3339, 0.5537], ["N", 0.0, 0.5, 0.5394], ["N", 0.1667, 0.8333, 0.5394], ["N", 0.0, 0.0, 0.5394], ["N", 0.1667, 0.3333, 0.5394], ["N", 0.3333, 0.6667, 0.5394], ["N", 0.3333, 0.1667, 0.5394], ["N", 0.5, 0.5, 0.5394], ["N", 0.6667, 0.8333, 0.5394], ["N", 0.5, 0.0, 0.5394], ["N", 0.6667, 0.3333, 0.5394], ["N", 0.8333, 0.6667, 0.5394], ["N", 0.8333, 0.1667, 0.5394], ["Ga", 0.0, 0.5, 0.4969], ["Ga", 0.1667, 0.8333, 0.4969], ["Ga", 0.0, 0.0, 0.4969], ["Ga", 0.1667, 0.3333, 0.4969], ["Ga", 0.3333, 0.6667, 0.4969], ["Ga", 0.3333, 0.1667, 0.4969], ["Ga", 0.5, 0.5, 0.4969], ["Ga", 0.6667, 0.8333, 0.4969], ["Ga", 0.5, 0.0, 0.4969], ["Ga", 0.6667, 0.3333, 0.4969], ["Ga", 0.8333, 0.6667, 0.4969], ["Ga", 0.8333, 0.1667, 0.4969], ["N", 0.1667, 0.6667, 0.483], ["N", 0.3333, 1.0, 0.483], ["N", 0.1667, 0.1667, 0.483], ["N", 0.3333, 0.5, 0.483], ["N", 0.5, 0.8333, 0.483], ["N", 0.5, 0.3333, 0.483], ["N", 0.6667, 0.6667, 0.483], ["N", 0.8333, 1.0, 0.483], ["N", 0.6667, 0.1667, 0.483], ["N", 0.8333, 0.5, 0.483], ["N", 0.0, 0.8333, 0.483], ["N", 1.0, 0.3333, 0.483], ["Ga", 0.1667, 0.6667, 0.4404], ["Ga", 0.3333, 1.0, 0.4404], ["Ga", 0.1667, 0.1667, 0.4404], ["Ga", 0.3333, 0.5, 0.4404], ["Ga", 0.5, 0.8333, 0.4404], ["Ga", 0.5, 0.3333, 0.4404], ["Ga", 0.6667, 0.6667, 0.4404], ["Ga", 0.8333, 1.0, 0.4404], ["Ga", 0.6667, 0.1667, 0.4404], ["Ga", 0.8333, 0.5, 0.4404], ["Ga", 0.0, 0.8333, 0.4404], ["Ga", 1.0, 0.3333, 0.4404], ["N", 0.0, 0.5, 0.4265], ["N", 0.1667, 0.8333, 0.4265], ["N", 0.0, 0.0, 0.4265], ["N", 0.1667, 0.3333, 0.4265], ["N", 0.3333, 0.6667, 0.4265], ["N", 0.3333, 0.1667, 0.4265], ["N", 0.5, 0.5, 0.4265], ["N", 0.6667, 0.8333, 0.4265], ["N", 0.5, 0.0, 0.4265], ["N", 0.6667, 0.3333, 0.4265], ["N", 0.8333, 0.6667, 0.4265], ["N", 0.8333, 0.1667, 0.4265], ["Ga", 0.0, 0.5, 0.384], ["Ga", 0.1667, 0.8333, 0.384], ["Ga", 0.0, 0.0, 0.384], ["Ga", 0.1667, 0.3333, 0.384], ["Ga", 0.3333, 0.6667, 0.384], ["Ga", 0.3333, 0.1667, 0.384], ["Ga", 0.5, 0.5, 0.384], ["Ga", 0.6667, 0.8333, 0.384], ["Ga", 0.5, 0.0, 0.384], ["Ga", 0.6667, 0.3333, 0.384], ["Ga", 0.8333, 0.6667, 0.384], ["Ga", 0.8333, 0.1667, 0.384], ["N", 0.1667, 0.6667, 0.3701], ["N", 0.3333, 1.0, 0.3701], ["N", 0.1667, 0.1667, 0.3701], ["N", 0.3333, 0.5, 0.3701], ["N", 0.5, 0.8333, 0.3701], ["N", 0.5, 0.3333, 0.3701], ["N", 0.6667, 0.6667, 0.3701], ["N", 0.8333, 1.0, 0.3701], ["N", 0.6667, 0.1667, 0.3701], ["N", 0.8333, 0.5, 0.3701], ["N", 0.0, 0.8333, 0.3701], ["N", 1.0, 0.3333, 0.3701], ["H", 0.3333, 1.0, 0.3479], ["H", 0.1667, 0.1667, 0.3479], ["H", 0.3333, 0.5, 0.3479], ["H", 0.5, 0.8333, 0.3479], ["H", 0.6667, 0.6667, 0.3479], ["H", 0.6667, 0.1667, 0.3479], ["H", 0.8333, 0.5, 0.3479], ["H", 0.0, 0.8333, 0.3479], ["H", 1.0, 0.3333, 0.3479], ["Ga", 0.9972, 0.4954, 0.9943], ["Ga", 0.1636, 0.8247, 0.0], ["Ga", 0.9994, 0.0019, 0.0021], ["Ga", 0.1712, 0.3366, 0.001], ["Ga", 0.3353, 0.6663, 0.0021], ["Ga", 0.3284, 0.1622, 0.9988], ["Ga", 0.5062, 0.4994, 0.9978], ["Ga", 0.6651, 0.8309, 0.0037], ["Ga", 0.4985, 0.9928, 0.0023], ["Ga", 0.6693, 0.3255, 0.0036], ["Ga", 0.8364, 0.6716, 0.9982], ["Ga", 0.8358, 0.1632, 0.0008], ["N", 0.1626, 0.6578, 0.0135], ["N", 0.3302, 0.9962, 0.0129], ["N", 0.1687, 0.168, 0.0142], ["N", 0.341, 0.4995, 0.0144], ["N", 0.5001, 0.8306, 0.0165], ["N", 0.4998, 0.3283, 0.0129], ["N", 0.669, 0.6632, 0.0139], ["N", 0.8329, 0.9989, 0.0163], ["N", 0.6692, 0.1608, 0.016], ["N", 0.8341, 0.5015, 0.0119], ["N", 0.0008, 0.834, 0.0139], ["N", 0.0005, 0.3331, 0.0131], ["Ga", 0.1652, 0.6644, 0.0558], ["Ga", 0.3323, 0.9996, 0.056], ["Ga", 0.1672, 0.1673, 0.0565], ["Ga", 0.335, 0.5, 0.0564], ["Ga", 0.4999, 0.8329, 0.0578], ["Ga", 0.4992, 0.3331, 0.0559], ["Ga", 0.667, 0.6651, 0.0562], ["Ga", 0.8335, 0.0007, 0.0576], ["Ga", 0.6675, 0.1654, 0.0575], ["Ga", 0.8353, 0.5017, 0.0554], ["Ga", 0.9997, 0.8331, 0.0563], ["Ga", 0.0, 0.3342, 0.0556], ["N", 0.0, 0.5, 0.0704], ["N", 0.1667, 0.8333, 0.0704], ["N", 0.0, 0.0, 0.0704], ["N", 0.1667, 0.3333, 0.0704], ["N", 0.3333, 0.6667, 0.0704], ["N", 0.3333, 0.1667, 0.0704], ["N", 0.5, 0.5, 0.0704], ["N", 0.6667, 0.8333, 0.0704], ["N", 0.5, 0.0, 0.0704], ["N", 0.6667, 0.3333, 0.0704], ["N", 0.8333, 0.6667, 0.0704], ["N", 0.8333, 0.1667, 0.0704], ["Ga", 0.0, 0.5, 0.1129], ["Ga", 0.1667, 0.8333, 0.1129], ["Ga", 0.0, 0.0, 0.1129], ["Ga", 0.1667, 0.3333, 0.1129], ["Ga", 0.3333, 0.6667, 0.1129], ["Ga", 0.3333, 0.1667, 0.1129], ["Ga", 0.5, 0.5, 0.1129], ["Ga", 0.6667, 0.8333, 0.1129], ["Ga", 0.5, 0.0, 0.1129], ["Ga", 0.6667, 0.3333, 0.1129], ["Ga", 0.8333, 0.6667, 0.1129], ["Ga", 0.8333, 0.1667, 0.1129], ["N", 0.1667, 0.6667, 0.1268], ["N", 0.3333, 1.0, 0.1268], ["N", 0.1667, 0.1667, 0.1268], ["N", 0.3333, 0.5, 0.1268], ["N", 0.5, 0.8333, 0.1268], ["N", 0.5, 0.3333, 0.1268], ["N", 0.6667, 0.6667, 0.1268], ["N", 0.8333, 1.0, 0.1268], ["N", 0.6667, 0.1667, 0.1268], ["N", 0.8333, 0.5, 0.1268], ["N", 0.0, 0.8333, 0.1268], ["N", 1.0, 0.3333, 0.1268], ["Ga", 0.1667, 0.6667, 0.1693], ["Ga", 0.3333, 1.0, 0.1693], ["Ga", 0.1667, 0.1667, 0.1693], ["Ga", 0.3333, 0.5, 0.1693], ["Ga", 0.5, 0.8333, 0.1693], ["Ga", 0.5, 0.3333, 0.1693], ["Ga", 0.6667, 0.6667, 0.1693], ["Ga", 0.8333, 1.0, 0.1693], ["Ga", 0.6667, 0.1667, 0.1693], ["Ga", 0.8333, 0.5, 0.1693], ["Ga", 0.0, 0.8333, 0.1693], ["Ga", 1.0, 0.3333, 0.1693], ["N", 0.0, 0.5, 0.1832], ["N", 0.1667, 0.8333, 0.1832], ["N", 0.0, 0.0, 0.1832], ["N", 0.1667, 0.3333, 0.1832], ["N", 0.3333, 0.6667, 0.1832], ["N", 0.3333, 0.1667, 0.1832], ["N", 0.5, 0.5, 0.1832], ["N", 0.6667, 0.8333, 0.1832], ["N", 0.5, 0.0, 0.1832], ["N", 0.6667, 0.3333, 0.1832], ["N", 0.8333, 0.6667, 0.1832], ["N", 0.8333, 0.1667, 0.1832], ["Ga", 0.0, 0.5, 0.2258], ["Ga", 0.1667, 0.8333, 0.2258], ["Ga", 0.0, 0.0, 0.2258], ["Ga", 0.1667, 0.3333, 0.2258], ["Ga", 0.3333, 0.6667, 0.2258], ["Ga", 0.3333, 0.1667, 0.2258], ["Ga", 0.5, 0.5, 0.2258], ["Ga", 0.6667, 0.8333, 0.2258], ["Ga", 0.5, 0.0, 0.2258], ["Ga", 0.6667, 0.3333, 0.2258], ["Ga", 0.8333, 0.6667, 0.2258], ["Ga", 0.8333, 0.1667, 0.2258], ["N", 0.1667, 0.6667, 0.2397], ["N", 0.3333, 1.0, 0.2397], ["N", 0.1667, 0.1667, 0.2397], ["N", 0.3333, 0.5, 0.2397], ["N", 0.5, 0.8333, 0.2397], ["N", 0.5, 0.3333, 0.2397], ["N", 0.6667, 0.6667, 0.2397], ["N", 0.8333, 1.0, 0.2397], ["N", 0.6667, 0.1667, 0.2397], ["N", 0.8333, 0.5, 0.2397], ["N", 0.0, 0.8333, 0.2397], ["N", 1.0, 0.3333, 0.2397], ["H", 0.3333, 1.0, 0.2618], ["H", 0.1667, 0.1667, 0.2618], ["H", 0.3333, 0.5, 0.2618], ["H", 0.5, 0.8333, 0.2618], ["H", 0.6667, 0.6667, 0.2618], ["H", 0.6667, 0.1667, 0.2618], ["H", 0.8333, 0.5, 0.2618], ["H", 0.0, 0.8333, 0.2618], ["H", 1.0, 0.3333, 0.2618], ["O", 0.8593, 0.5325, 0.8595], ["O", 0.8602, 0.6801, 0.652], ["Si", 0.723, 0.2701, 0.8969], ["O", 0.5153, 0.6478, 0.9088], ["N", 0.1446, 0.8698, 0.6484], ["Si", 0.5523, 0.5962, 0.7858], ["Hf", 0.2446, 0.266, 0.7829], ["O", 0.4116, 0.0538, 0.835], ["N", 0.4045, 0.7533, 0.7107], ["O", 0.9334, 0.0305, 0.8425], ["Si", 0.0136, 0.7614, 0.9388], ["N", 0.66, 0.5831, 0.7145], ["O", 0.3161, 0.6616, 0.8129], ["N", 0.1021, 0.4814, 0.8513], ["Si", 0.6625, 0.2563, 0.6829], ["Si", 0.8963, 0.668, 0.8786], ["Hf", 0.4947, 0.8221, 0.8018], ["Hf", 0.3067, 0.2689, 0.6776], ["O", 0.9825, 0.0301, 0.9634], ["O", 0.3067, 0.0609, 0.6916], ["O", 0.4137, 0.9641, 0.6467], ["O", 0.702, 0.8442, 0.9647], ["O", 0.5419, 0.2993, 0.8014], ["O", 0.3268, 0.1782, 0.9578], ["O", 0.2236, 0.0977, 0.8715], ["N", 0.1996, 0.8364, 0.7354], ["Hf", 0.5087, 0.8989, 0.6766], ["N", 0.902, 0.6087, 0.7387], ["Si", 0.2157, 0.519, 0.8775], ["N", 0.0088, 0.8424, 0.7006], ["O", 0.066, 0.4645, 0.7983], ["N", 0.1016, 0.6256, 0.7013], ["Si", 0.9998, 0.4718, 0.6827], ["O", 0.2126, 0.6042, 0.7528], ["Hf", 0.6799, 0.8747, 0.735], ["N", 0.9475, 0.9589, 0.6508], ["O", 0.4197, 0.1912, 0.9079], ["O", 0.6353, 0.2551, 0.9642], ["O", 0.6518, 0.9261, 0.6435], ["Si", 0.2973, 0.0045, 0.6585], ["O", 0.8425, 0.0618, 0.7175], ["Hf", 0.0738, 0.9759, 0.8393], ["O", 0.874, 0.1834, 0.6483], ["Si", 0.8994, 0.4765, 0.9232], ["Hf", 0.0184, 0.2388, 0.7239], ["Hf", 0.5212, 0.32, 0.9412], ["N", 0.6761, 0.5559, 0.7732], ["O", 0.9854, 0.8808, 0.8007], ["N", 0.9667, 0.6427, 0.9112], ["O", 0.2347, 0.3788, 0.815], ["Si", 0.932, 0.9423, 0.7756], ["N", 0.1963, 0.4936, 0.912], ["O", 0.0712, 0.0712, 0.7586], ["Si", 0.9913, 0.8427, 0.6641], ["Si", 0.0866, 0.4564, 0.7639], ["O", 0.8177, 0.4373, 0.8041], ["O", 0.8054, 0.9266, 0.9176], ["O", 0.0041, 0.5029, 0.649], ["O", 0.7141, 0.3968, 0.917], ["Hf", 0.1976, 0.1021, 0.9168], ["O", 0.4027, 0.6799, 0.6522], ["N", 0.6756, 0.3437, 0.7503], ["O", 0.092, 0.1945, 0.9135], ["O", 0.2306, 0.3338, 0.6487], ["Hf", 0.7032, 0.5198, 0.6761], ["Si", 0.8351, 0.4266, 0.734], ["Hf", 0.7033, 0.7189, 0.9262], ["Si", 0.6887, 0.4101, 0.7849], ["O", 0.0498, 0.3597, 0.6909], ["N", 0.7487, 0.6747, 0.8865], ["N", 0.6514, 0.8184, 0.6928], ["N", 0.8204, 0.4073, 0.6955], ["O", 0.0129, 0.8068, 0.8616], ["N", 0.5246, 0.4976, 0.9553], ["Si", 0.8161, 0.0435, 0.8235], ["Si", 0.0402, 0.724, 0.7178], ["O", 0.1289, 0.7798, 0.9618], ["O", 0.6561, 0.9198, 0.8289], ["N", 0.9428, 0.3681, 0.7442], ["N", 0.9583, 0.4494, 0.9548], ["O", 0.4893, 0.3978, 0.8711], ["O", 0.8584, 0.7066, 0.9564], ["Hf", 0.4729, 0.6234, 0.6879], ["O", 0.8362, 0.1958, 0.8285], ["N", 0.8978, 0.348, 0.8998], ["O", 0.6541, 0.2532, 0.8655], ["O", 0.5486, 0.3111, 0.6954], ["Hf", 0.8871, 0.3906, 0.8398], ["N", 0.5586, 0.7394, 0.7702], ["Si", 0.2475, 0.7104, 0.7251], ["O", 0.6704, 0.332, 0.6502], ["Hf", 0.8201, 0.0181, 0.6713], ["O", 0.3725, 0.6853, 0.9636], ["O", 0.3475, 0.1845, 0.7523], ["O", 0.4738, 0.9658, 0.7812], ["Hf", 0.1781, 0.0091, 0.7266], ["O", 0.2379, 0.1138, 0.8087], ["O", 0.8495, 0.0219, 0.7884], ["Hf", 0.44, 0.2031, 0.8644], ["Si", 0.1986, 0.5037, 0.8208], ["O", 0.6338, 0.1269, 0.9153], ["O", 0.5573, 0.6075, 0.8208], ["O", 0.1432, 0.3415, 0.7588], ["Hf", 0.4125, 0.0966, 0.7948], ["O", 0.1905, 0.3739, 0.9616], ["N", 0.8118, 0.134, 0.9578], ["O", 0.5191, 0.9863, 0.9632], ["O", 0.1437, 0.1656, 0.7042], ["Hf", 0.5184, 0.3886, 0.7369], ["Si", 0.8307, 0.9895, 0.9499], ["Hf", 0.3619, 0.5438, 0.94], ["O", 0.3641, 0.5782, 0.8629], ["Hf", 0.0305, 0.3205, 0.9313], ["O", 0.3436, 0.1585, 0.6442], ["Hf", 0.5546, 0.5918, 0.8651], ["Si", 0.6511, 0.119, 0.9501], ["N", 0.6273, 0.0951, 0.6893], ["Si", 0.7781, 0.6566, 0.7437], ["O", 0.5398, 0.5129, 0.6541], ["O", 0.421, 0.447, 0.7709], ["O", 0.384, 0.4258, 0.7068], ["O", 0.0673, 0.9075, 0.922], ["N", 0.8296, 0.8276, 0.7493]]}, "definitions": "The barrier for holes is the channel's valence edge less the insulator's, and that for electrons is the insulator's conduction edge less the channel's. By our own rule, the glass's valence edge passes over one filled level for every 20 anions, which in oxides usually puts it 0.2 to 0.7 eV under the highest, and with nitrogen can put it further. Its conduction edge passes over up to as many empty levels that are spread over fewer than ten atoms.", "run_times": ["r²SCAN and HSE06 on the channel's crystal (4 atoms): 11 s on 16 vCPUs (Intel Xeon).", "melt, quench and vibrations of the glass with PET-MAD, 6 runs (115 atoms): 854 to 1,051 s each on 4 vCPUs (Intel Xeon).", "r²SCAN relaxation of the glass in the DFT code, 6 runs (115 atoms): 236 to 653 s each on 16 vCPUs (AMD EPYC, Intel Xeon).", "levels of the glass in the DFT code, once with HSE06 and twice with dielectric-dependent PBE0, 6 runs (115 atoms): 371 to 862 s each on 16 vCPUs (AMD EPYC, Intel Xeon).", "melt and quench of the insulator on the channel with PET-MAD, 10 runs (291 atoms): 964 to 4,633 s each on 16 vCPUs (AMD EPYC, Intel Xeon).", "r²SCAN relaxation of the stack in the DFT code, 10 runs (381 atoms): 353 to 936 s each on 16 vCPUs (AMD EPYC, Intel Xeon)."]}